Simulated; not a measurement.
{"formula": "CaCo3As2", "space_group": "C2/m", "property": "a calculation that gave no result", "of": {"calculation": "magnetocrystalline anisotropy", "settings": {"functional": "r2SCAN", "self-consistent": false}}, "method": {"name": "magnetocrystalline anisotropy, for the crystal as relaxed in r²SCAN", "program": "dft"}, "notes": ["The remaining notes are on the crystal's structure and ground state.", "r²SCAN puts the magnetic metals Cr, Fe and Co too low in energy beside many of their compounds, so one that has been made can seem unstable, most of all where that element is among its competing phases.", "r²SCAN can give a metal moments that are too large, or that the real one lacks, and can choose the wrong order."], "caution": "The crystal's structure or ground state is in some doubt; see the notes after the results.", "structure": {"cell": {"a": 14.746, "b": 3.86, "c": 7.273, "beta": 115.32}, "sites": [["Ca", "4i", 0.1464, 0, 0.0619], ["Co", "4i", 0.0429, 0, 0.392], ["Co", "4i", 0.3034, 0, 0.5367], ["Co", "4i", 0.4142, 0, 0.3577], ["As", "4i", 0.1904, 0, 0.6969], ["As", "4i", 0.4759, 0, 0.7988]], "relaxed_in": "r²SCAN", "starting_structure": "a calculated one from the Alexandria database"}, "ground_state": {"method": "r²SCAN", "program": "dft", "energy_above_hull_meV_per_atom": 82, "magnetic_order": "ferromagnetic", "kind_of_order_is_decided_in_this_method": false}, "notes_on_the_results": {"notes": ["The anisotropy is not settled, since the spins' response to spin–orbit coupling comes out unstable. An unstable response may be the method's fault, or the calculated collinear order may be no minimum.", "The remaining notes are on the crystal's structure and ground state.", "The magnetic order is undecided, since the lowest states are too close to rank with confidence."]}, "run_times": {"this_calculation": ["r²SCAN single point with force-theorem magnetic anisotropy, stopped by an error, 3 runs (12 atoms, 225 k-points, spin-polarised): 52 s to 2.5 min each on 16 vCPUs, summing to 4.4 min."]}}